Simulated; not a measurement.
{"formula": "Sr2Pt2Zn", "space_group": "Immm", "property": "relaxed structure and formation energy", "method": {"name": "r²SCAN", "program": "our DFT code", "known_error": "On alloys and other crystals with few anions or none in our tests, it missed measured formation enthalpies by 0.05 eV per atom and volumes by 1.5% on average. Its competing phases and elements may have used one too. Put on one zero, their energies agreed within 0.13 meV per atom in nine of ten, but about one magnetic run in fifty ended in another state."}, "notes": ["A learned potential took the relaxation's first steps, and DFT finished it. No distortion of lower symmetry was looked for, except any that an order of spins or orbitals brings, so the crystal may be unstable against one.", "The values with spin–orbit coupling rest on a further run, with no atom moved. All the others leave it out. In our tests on six compounds, our DFT code and VASP differed by 0.01 eV per atom on average in the coupling's effect on the formation energy.", "The hull is built from a list of measured and predicted phases of these elements, in the same method. Most of those were relaxed by a learned potential and then loosely by DFT, which in a few left the potential's cell as it was.", "In our tests the cohesive energies of 22 transition metals missed by 0.4 eV per atom on average, and a compound carries its elements' errors in proportion.", "The states at the Fermi level are averaged over about 0.1 eV.", "The formation energy is relative to fcc Sr (ferromagnetic in r²SCAN, unlike the real metal; the moments lower it by about 8 meV per atom), fcc Pt and hcp Zn.", "Our list of phases has no other structure of this formula, so none was compared."], "values": {"formation_energy_eV_per_atom": -0.839, "energy_above_hull_meV_per_atom": 0, "cohesive_energy_eV_per_atom": 4.12, "band_gap_eV": 0.0, "states_at_fermi_level_per_eV_per_atom": 0.43, "unenhanced_sommerfeld_coefficient_mJ_per_K2_per_mol_of_atoms": 1.02, "density_g_per_cm3": 8.95, "volume_Å3_per_atom": 23.4, "magnetic_order": "none", "formation_energy_with_spin_orbit_eV_per_atom": -0.805, "band_gap_with_spin_orbit_eV": 0.0, "states_at_fermi_level_with_spin_orbit_per_eV_per_atom": 0.42, "dimensions_of_bonding": 3, "is_polar": false, "nearest_neighbours_Å": {"Pt–Zn": 2.62, "Sr–Pt": 3.18}, "neighbours": {"Sr": "6 Pt (4 at 3.18 and 2 at 3.19 Å), 4 Zn (2 at 3.41 and 2 at 3.58 Å) and 5 Sr (1 at 3.63 and 4 at 3.76 Å)", "Pt": "2 Zn at 2.62 Å, 2 Pt at 2.87 and 2.90 Å and 6 Sr (4 at 3.18 and 2 at 3.19 Å)", "Zn": "4 Pt at 2.62 Å and 8 Sr (4 at 3.41 and 4 at 3.58 Å) [icosahedron]"}, "lowest_mixture_of_other_formulas": [{"formula": "Sr3Pt3Zn", "space_group": "Cmcm", "share_of_atoms": 0.7, "formation_energy_eV_per_atom": -0.853, "structure_is_from": "Alexandria"}, {"formula": "SrPtZn", "space_group": "P6_3/mmc", "share_of_atoms": 0.3, "formation_energy_eV_per_atom": -0.778, "structure_is_from": "Alexandria"}], "energy_above_that_mixture_meV_per_atom": -9}, "structure": {"cell": {"a": 4.355, "b": 5.769, "c": 9.314}, "sites": [["Sr", "4i", 0, 0, 0.3053], ["Pt", "4g", 0, 0.2511, 0], ["Zn", "2b", 0, 0.5, 0.5]], "relaxed_in": "r²SCAN", "before_relaxation": {"source": "a calculated one from the Alexandria database", "space_group": "Immm", "cell": {"a": 4.422, "b": 5.804, "c": 9.339}, "sites": [["Sr", "4i", 0, 0, 0.3049], ["Pt", "4g", 0, 0.2527, 0], ["Zn", "2b", 0, 0.5, 0.5]]}}, "notes_on_the_results": {"notes": ["The relaxed crystal is itself among the listed phases, one built by analogy with a form of Sr₂Pt₂Cd.", "No lower state came from starting with parallel spins."]}, "run_times": {"relaxation_and_ground_state": ["The learned potential PET-MAD, first guess at the structure, which DFT may not use (5 atoms): 10 s on 4 vCPUs (Intel Xeon).", "Our DFT code, r²SCAN single point, 5 runs (5 atoms): from 8 s (256 k-points, light settings) to 18 s (784 k-points) on 4 vCPUs (AMD EPYC), summing to 66 s.", "Our DFT code, r²SCAN relaxation (5 atoms, 320 k-points, 4 steps): 15 s on 4 vCPUs (AMD EPYC).", "Our DFT code, r²SCAN relaxation (5 atoms, 784 k-points, 4 steps): 11 s on 16 vCPUs (AMD EPYC).", "Our DFT code, r²SCAN single point with band energies (5 atoms, 432 k-points, bands at 322 k-points): 23 s on 4 vCPUs (AMD EPYC).", "Our DFT code, r²SCAN single point with density of states (5 atoms, 245 k-points, 1,960-point k-mesh for the density of states): 14 s on 4 vCPUs (AMD EPYC).", "Our DFT code, r²SCAN+SOC single point with density of states (5 atoms, 245 k-points, 1,960-point k-mesh for the density of states): 22 s on 16 vCPUs (AMD EPYC).", "Together these used 17 vCPU-minutes."]}}